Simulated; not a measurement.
{"formula": "InI3", "space_group": "C2/c", "property": "orbital make-up of the electronic states", "method": {"name": "r²SCAN+rVV10, with Löwdin's projections of the states", "program": "our DFT code", "known_error": "In our tests on 61 crystals, our DFT code and VASP agreed within 0.05 eV on a centre and 1 point on a share nine times in ten, but another choice of orbitals often changes a share by 10 to 60% of itself, and typically moves a centre by 0.1 eV, or by 0.3 for an early metal's d and 0.7 for a metal's p."}, "notes": ["Our DFT code projects the states on free atoms' orbitals, made orthogonal by Löwdin's method, and our own script averages over energy, so counts and shares are approximate.", "A shell's centre is the mean energy of the middle 80% of its filled states, over all its element's atoms, and its marks are the means around their 10% and 90% points. Its count includes its share of the bonds, so a formally empty shell has one too.", "Energies are from the valence-band top, and states are counted down to −17 eV. A shell may have gaps between its marks, so its centre is a mean and needn't be a level. Weight in a distant band can pull a mark far out, and the centre too.", "The shares of the highest filled and the lowest empty state are means over any states that are degenerate with them. Those within 0.3 eV can differ, since a flatter band nearby can outweigh that state.", "The rest of the states lies in shells that aren't named, such as most elements' outer s, or in no orbital, as between the atoms.", "These states are calculated without spin–orbit coupling, which would split I 5p and In 5p.", "The remaining notes are on the crystal's structure and ground state.", "The gap of a halide in r²SCAN+rVV10 is typically 25 to 35% too narrow, by our tests.", "With spin–orbit coupling a gap in r²SCAN+rVV10 is usually too narrow, so it needn't be nearer the real one than the gap without."], "caution": "The crystal's structure or ground state is in some doubt; see the notes after the results.", "values": {"filled_shells": {"In 5s": {"electrons_per_atom": 1.1, "centre_eV": -5.86, "lower_mark_eV": -12.1, "upper_mark_eV": -4.5}, "In 5p": {"electrons_per_atom": 1.6, "centre_eV": null, "lower_mark_eV": null, "upper_mark_eV": -1.9}, "I 5p": {"electrons_per_atom": 5.2, "centre_eV": -1.71, "lower_mark_eV": -3.8, "upper_mark_eV": -0.6}}, "shares_within_0.3_eV_of_the_valence_band_top_percent": {"I 5p": 99, "In 5p": 1, "the rest": 1}, "shares_within_0.3_eV_of_the_conduction_band_bottom_percent": {"I 5p": 50, "In 5s": 44, "In 5p": 1, "the rest": 5}, "shares_of_the_highest_filled_state_percent": {"I 5p": 99, "In 5p": 1}, "shares_of_the_lowest_empty_state_percent": {"I 5p": 49, "In 5s": 45, "the rest": 6}}, "structure": {"cell": {"a": 12.031, "b": 12.09, "c": 7.568, "beta": 138.68}, "sites": [["In", "4e", 0, 0.0715, 0.25], ["I", "4e", 0, 0.2939, 0.25], ["I", "8f", 0.2262, 0.0681, 0.8504]], "relaxed_in": "r²SCAN+rVV10", "starting_structure": "a calculated one from the Alexandria database"}, "ground_state": {"method": "r²SCAN+rVV10", "program": "our DFT code", "energy_above_hull_meV_per_atom": 54, "magnetic_order": "none"}, "notes_on_the_results": {"notes": ["Part of In 5p lies far down, among the s bands, which pull its lower mark down to −12.2 eV, and can pull its centre too, which comes out at −5.25 eV, so neither is given as a value.", "The remaining notes are on the crystal's structure and ground state.", "The crystal's relaxation moved far from the starting structure.", "The crystal lies 54 meV per atom above another structure of this formula, one built by analogy with a form of InBr₃, in space group C2/m."]}, "run_times": {"this_property": ["Our DFT code, r²SCAN+rVV10 single point with density of states (8 atoms, 4×4×4 k-mesh, 9×9×9 k-mesh for the density of states): 59 s on 16 vCPUs (Intel Xeon)."]}}